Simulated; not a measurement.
{"film": "amorphous Si₂N₂O", "gas": "O₂", "method": "Plane-wave PAW DFT in VASP 6.6.1, at Γ, in fixed periodic cells with one neutral molecule or atom of the gas. The learned potential PET-MAD-S 1.6, with D3, proposed the sites and paths, and chose the optimiser's steps. It knows no spin, so it was shown N₂ in place of O₂. The search can therefore miss places where O₂ takes an electron from the film or reacts with it. Any structure here was then relaxed on r²SCAN+rVV10's own forces, with a cutoff of 400 eV and VASP's standard PAW datasets for most non-metals. Those settings also gave the vibrations, and leave multiple bonds such as N₂'s about 1% too long. Energies are single points at those structures, with more accurate datasets and a cutoff of 600 eV, in r²SCAN+rVV10, rev-vdW-DF2, PBE0-D3(BJ) and r²SCAN. The last lacks long-range dispersion, and any of them may prefer another site or path than the first's. O₂ is held in its triplet. Energies have no zero-point or thermal term, unless they say so.", "cells": "The film is modelled by 6 periodic cells, with no surface, which were chosen from 32 for a low energy, a wide gap and few dangling bonds. First the learned potential PET-MAD-S 1.6 quenched 1 from the melt at a median of about 60 K/ps, with springs to keep hot anions from pairing; learned NEP potentials quenched 5 from the melt at a median of about 4 K/ps and a chosen density, with springs against gas molecules, and the learned PET-MAD-S 1.6 annealed those. r²SCAN, in an earlier build of our DFT code, then aged each by keeping whichever of over 100 local disturbances lowered it, and r²SCAN+rVV10 relaxed it to zero stress. This case tried 5 of them, with their atoms relaxed again in VASP.", "check_against_measurements": "This case has no verdict of its own. r²SCAN+rVV10's medians, with zero-point energy, were compared with measurements by marks that were set beforehand. For He, Ne, H₂, O₂, Ar and N₂ in plain, melt-quenched amorphous SiO₂ they're 0.07 eV from silica glass's heats of solution on average, and five bind too strongly. That passes the mark of 0.1 eV, but is 64% of their mean size, so it shows little more than that they're small. SiO₂ of ordinary density that was built by bond switching does the same.", "known_errors": "These are in r²SCAN+rVV10, with percentages of the values' mean size. A case's cells scatter by 0.12 eV (33%) on average, as a standard deviation, so a median of five is itself rough. In cells of 22 films, nearly all of light elements, eight k-points, relaxing at the final settings, or single points in a second code (our DFT code) each moved the value by at most 0.006 eV (under 2%) on average, as did eight copies of the cell with one molecule, in the learned potential. A harder search from another seed found a site more than 0.05 eV lower in 1 of 30 cells, by 0.38 eV (57% of that one).", "film_alone": {"atoms_in_a_cell": {"N": 44, "O": 22, "Si": 44}, "density_g_per_cm3": 2.83, "median_gap_at_Γ_eV": {"r²SCAN+rVV10": 3.74, "rev-vdW-DF2": 3.25, "PBE0-D3(BJ)": 5.47, "r²SCAN": 3.81}}, "definitions": "A cell's energy of solution is that of moving one molecule or atom from the vacuum to the lowest site found in that cell, and is negative where it binds. The gas has to stay whole, with no new covalent bond, though it may bind to a metal's ion, and H₂O, NH₃, HF and H₂ to any cation. The potential relaxed it from dozens of starts in each cell, and r²SCAN+rVV10 from the lowest few of those. A real film also has rare sites that cells so small lack, which could hold the first of a gas more tightly. The gas's vibrations are harmonic, with the film held. One whose force constant is negative or under 0.05 eV/Å² is listed as soft, and is raised to that wherever it's used. The film's strain energy is that of its atoms as they stand, with the gas taken away, minus the relaxed film's. Two of the film's atoms count as bonded up to 0.33 Å beyond their covalent radii's sum, but not a metal to a metal, Si or Ge, nor two cations that only share an edge. A bond is listed as broken or made only if their distance also changes by more than 0.5 Å.", "cells_with_a_value": 5, "free_gas_in_r²SCAN+rVV10": {"bonds_Å": [1.224], "wavenumbers_per_cm": [1640]}, "median_energy_of_solution_eV": {"r²SCAN+rVV10": -0.03, "rev-vdW-DF2": 0.1, "PBE0-D3(BJ)": 0.14, "r²SCAN": 0.29}, "methods_with_dispersion_agree": {"on_the_sign": false, "spread_eV": 0.17}, "r²SCAN+rVV10's_median_with_the_gas's_zero-point_energy_eV": 0.01, "by_cell": {"cell 1": {"energy_above_the_free_gas_eV": {"r²SCAN+rVV10": -0.03, "rev-vdW-DF2": 0.1, "PBE0-D3(BJ)": 0.14, "r²SCAN": 0.29}, "r²SCAN+rVV10": {"zero-point_energy_above_the_free_gas's_eV": 0.04, "gas's_wavenumbers_per_cm": [80, 90, 110, 150, 220, 1610], "gas's_bonds_Å": [1.227], "nearest_contacts_Å": "O···O 2.54, O···O 2.60, O···O 2.71, O···O 2.73, O···O 2.89, O···N 3.01", "gas's_Bader_charge": -0.04, "gas's_share_of_its_free_spin": 0.99, "from_its_centre_to_the_untouched_film's_nearest_atom_Å": 2.58, "film's_largest_move_Å": "O 0.10", "film's_strain_energy_eV": 0.04, "film's_bonds_changed": "none", "gas's_atoms_from_its_centre_Å": "O 0.14 -0.28 0.53; O -0.14 0.28 -0.53", "film's_atoms_within_4_Å_of_that_centre": "O -0.12 -1.80 -1.98; O -2.01 1.69 0.61; N 2.88 0.48 -0.81; O -1.61 -2.12 1.52; Si 2.60 1.57 0.50; N 1.47 2.78 -0.03; O 2.46 0.78 1.89; O -0.80 2.72 -1.50; Si -1.29 2.40 1.88; O 0.02 1.91 2.72; Si 1.16 -2.73 -1.64; N 2.93 -1.72 0.91; N 1.08 -3.40 -0.08; Si -0.04 3.56 -0.32; O 1.36 0.96 -3.27; Si -1.60 -2.40 -2.31; Si 1.81 -2.94 1.42; N -2.86 -2.19 -0.99; N 0.85 -2.34 2.80; Si 3.51 -1.17 -0.67; N 2.61 -1.93 -1.92; Si 2.77 1.12 -2.42; N -3.86 -0.08 0.47; Si 3.25 -0.61 2.14"}}, "cell 2": {"energy_above_the_free_gas_eV": {"r²SCAN+rVV10": 0.3, "rev-vdW-DF2": 0.45, "PBE0-D3(BJ)": 0.5, "r²SCAN": 0.63}, "r²SCAN+rVV10": {"zero-point_energy_above_the_free_gas's_eV": 0.05, "gas's_wavenumbers_per_cm": [100, 140, 180, 210, 230, 1610], "gas's_bonds_Å": [1.223], "nearest_contacts_Å": "O···O 2.54, O···O 2.58, O···N 2.60, O···O 2.64, O···O 2.71, O···N 2.79", "gas's_Bader_charge": -0.09, "gas's_share_of_its_free_spin": 0.97, "from_its_centre_to_the_untouched_film's_nearest_atom_Å": 2.42, "film's_largest_move_Å": "O 0.14", "film's_strain_energy_eV": 0.12, "film's_bonds_changed": "none", "gas's_atoms_from_its_centre_Å": "O -0.32 -0.47 0.23; O 0.32 0.47 -0.23", "film's_atoms_within_4_Å_of_that_centre": "O 1.62 -0.60 1.85; O -2.06 1.31 0.93; O 0.68 -0.49 -2.74; N -0.77 -2.51 -1.33; Si -2.67 0.01 1.67; O -2.80 -1.28 0.63; Si 1.72 0.84 2.61; Si 0.44 -2.07 -2.50; Si 0.35 -3.27 -0.24; N 0.18 1.72 2.85; N 1.60 -2.64 -1.35; N 2.47 1.99 -1.14; N 0.22 3.36 -0.13; N -0.06 2.06 -2.70; N 2.22 2.08 1.56; Si 0.77 3.00 1.58; O -2.54 -0.66 -2.33; Si 1.10 2.91 -1.63; N 0.75 -3.19 1.47; N -1.80 -0.28 3.12; Si 1.69 -2.12 2.40; Si -2.83 2.39 0.00; Si -2.29 -2.24 -1.94; N -2.80 1.93 -1.66; Si 0.55 0.79 -3.75"}}, "cell 3": {"energy_above_the_free_gas_eV": {"r²SCAN+rVV10": -0.04, "rev-vdW-DF2": 0.07, "PBE0-D3(BJ)": 0.11, "r²SCAN": 0.28}, "r²SCAN+rVV10": {"zero-point_energy_above_the_free_gas's_eV": 0.04, "gas's_wavenumbers_per_cm": [100, 100, 140, 170, 210, 1610], "gas's_bonds_Å": [1.224], "nearest_contacts_Å": "O···O 2.67, O···N 2.74, O···O 2.78, O···O 2.86, O···Si 2.88, O···N 2.91", "gas's_Bader_charge": -0.07, "gas's_share_of_its_free_spin": 0.97, "from_its_centre_to_the_untouched_film's_nearest_atom_Å": 2.62, "film's_largest_move_Å": "O 0.12", "film's_strain_energy_eV": 0.04, "film's_bonds_changed": "none", "gas's_atoms_from_its_centre_Å": "O 0.25 -0.01 0.56; O -0.25 0.01 -0.56", "film's_atoms_within_4_Å_of_that_centre": "N -0.71 2.60 0.20; N -1.11 -2.59 0.48; O 1.71 -1.74 -1.69; O 2.77 -1.17 0.39; O -0.72 -1.98 -2.28; Si -1.72 -2.42 -1.08; N 2.72 0.99 -1.36; Si 2.20 -0.33 -2.33; N -0.20 -1.23 3.16; Si -1.17 -2.32 2.20; Si -0.79 2.70 1.95; N -1.63 1.43 2.67; Si -2.31 2.50 -0.52; N -3.05 1.29 -1.50; Si 0.62 3.56 -0.42; N 2.17 0.33 2.90; Si 2.64 -2.46 -0.54; N 1.25 0.68 -3.40; Si 3.20 -0.54 1.81; N -3.69 -0.07 0.75; Si -1.02 0.23 3.72; N 0.87 3.18 -2.12; N 0.78 2.86 2.57; Si 2.07 2.05 -2.63; Si -3.86 -0.14 -0.87; N -3.25 -1.70 -1.50"}}, "cell 4": {"energy_above_the_free_gas_eV": {"r²SCAN+rVV10": 0.46, "rev-vdW-DF2": 0.65, "PBE0-D3(BJ)": 0.64, "r²SCAN": 0.77}, "r²SCAN+rVV10": {"zero-point_energy_above_the_free_gas's_eV": 0.05, "gas's_wavenumbers_per_cm": [60, 160, 180, 230, 270, 1590], "gas's_bonds_Å": [1.226], "nearest_contacts_Å": "O···O 2.48, O···O 2.48, O···O 2.54, O···O 2.59, O···Si 2.60, O···O 2.77", "gas's_Bader_charge": -0.09, "gas's_share_of_its_free_spin": 0.96, "from_its_centre_to_the_untouched_film's_nearest_atom_Å": 2.31, "film's_largest_move_Å": "O 0.19", "film's_strain_energy_eV": 0.17, "film's_bonds_changed": "none", "gas's_atoms_from_its_centre_Å": "O 0.34 -0.48 0.19; O -0.34 0.48 -0.19", "film's_atoms_within_4_Å_of_that_centre": "O 0.08 -1.21 -2.17; O 1.72 1.05 1.57; Si 0.81 2.31 1.25; O -2.39 -1.09 0.82; O -0.80 2.30 1.53; O -0.37 -2.96 0.40; Si -1.49 -2.33 1.37; Si 0.90 -0.09 -2.97; N -0.55 -1.68 2.63; N 1.12 2.95 -0.37; Si 1.02 2.32 -1.93; N -0.31 1.34 -2.91; N 2.11 0.98 -2.38; N -2.84 -0.30 -2.02; Si -0.02 -2.97 -2.12; N 1.57 -3.13 -1.17; Si -2.07 1.00 -2.92; Si 1.19 -3.50 0.48; Si 1.10 -1.96 3.11; Si 2.81 0.44 2.66"}}, "cell 5": {"energy_above_the_free_gas_eV": {"r²SCAN+rVV10": -0.38, "rev-vdW-DF2": -0.32, "PBE0-D3(BJ)": -0.26, "r²SCAN": -0.11}, "r²SCAN+rVV10": {"zero-point_energy_above_the_free_gas's_eV": 0.02, "gas's_wavenumbers_per_cm": [50, 60, 60, 90, 110, 1620], "gas's_bonds_Å": [1.226], "nearest_contacts_Å": "O···O 3.07, O···O 3.09, O···O 3.13, O···O 3.13, O···Si 3.21, O···N 3.22", "gas's_Bader_charge": -0.03, "gas's_share_of_its_free_spin": 0.99, "from_its_centre_to_the_untouched_film's_nearest_atom_Å": 3.23, "film's_largest_move_Å": "O 0.01", "film's_strain_energy_eV": 0.0, "film's_bonds_changed": "none", "gas's_atoms_from_its_centre_Å": "O 0.21 -0.57 -0.05; O -0.21 0.57 0.05", "film's_atoms_within_4_Å_of_that_centre": "O 1.46 0.51 2.84; O -2.97 -1.23 0.83; N 1.18 -0.59 -3.12; O -1.02 1.41 2.91; N -0.45 -1.39 3.11; N -3.15 0.05 -1.47; Si 0.00 0.26 3.48; N -1.23 -1.13 -3.08; N -1.06 1.65 -2.94; O 0.76 3.12 -1.49; O -0.54 -3.37 0.97; O 1.79 -2.51 1.83; N 3.39 0.95 0.70; Si 0.22 -2.76 2.30; Si -0.27 0.28 -3.68; Si -2.69 -1.45 -2.22; Si -3.84 0.00 0.13; Si 0.24 -2.06 -3.25; Si 3.02 0.68 2.39; O -3.56 1.46 0.75"}}}, "run_times": ["r²SCAN+rVV10 relaxation and vibrations of the free gas, in VASP (2 atoms): 442 s on 16 vCPUs (AMD EPYC).", "single points in r²SCAN+rVV10, then rev-vdW-DF2, then r²SCAN, then PBE0-D3(BJ), in VASP, 16 runs (2 to 112 atoms): 340 to 3,008 s each on 16 vCPUs (AMD EPYC, Intel Xeon).", "r²SCAN+rVV10 relaxation of the film alone, in VASP, 9 runs (110 atoms): 142 to 383 s each on 16 vCPUs (AMD EPYC, Intel Xeon).", "the search for sites and paths with the learned potential PET-MAD-S 1.6, 5 runs (112 atoms): 2,770 to 7,411 s each on 16 vCPUs (AMD EPYC).", "r²SCAN+rVV10 relaxation of the gas at a site, in VASP, 12 runs (112 atoms): 312 to 628 s each on 16 vCPUs (AMD EPYC, Intel Xeon).", "r²SCAN+rVV10 search for the saddle at a top, in VASP, 17 runs (112 atoms): 490 to 3,585 s each on 16 vCPUs (AMD EPYC, Intel Xeon).", "r²SCAN+rVV10 relaxations from both sides of the highest top, in VASP, 5 runs (112 atoms): 1,612 to 4,742 s each on 16 vCPUs (AMD EPYC, Intel Xeon).", "single points in r²SCAN+rVV10, in VASP, 10 runs (110 atoms): 189 to 344 s each on 16 vCPUs (AMD EPYC, Intel Xeon).", "r²SCAN+rVV10 vibrations of the gas in the held film, in VASP, 10 runs (112 atoms): 837 to 1,905 s each on 16 vCPUs (AMD EPYC, Intel Xeon)."]}